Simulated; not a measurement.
{"step": "CCHCCHO* → CCHO* + CHC*", "face": "Mo(321)", "about": "Part of a network of reactions for the thermal atomic layer deposition of Mo on itself. The slab was cut from the crystal at rev-vdW-DF2's lattice (a = 3.149 Å), and is 8.2 Å thick, with its lowest 45% of atoms held. It has narrow (110) terraces, between close-packed steps. In rev-vdW-DF2's tests of this slab with Cl, CO and an adatom, a finer k-mesh than the energies' moved an energy of adsorption by up to 0.02 eV (0.9%), a wider cell (where the site was the same) by 0.010 eV (0.5%), and more held layers by 0.007 eV (0.4%), where the percentages are of those energies' mean size.", "method": "Plane-wave PAW DFT in our DFT code. rev-vdW-DF2 made the structures and vibrations, from starts that learned potentials proposed, and r²SCAN+rVV10, optB88-vdW and RPBE are single points on those structures. optB88-vdW is close kin to rev-vdW-DF2, so their agreement shows little, and RPBE has no dispersion, so it binds large fragments too weakly. A star marks what is adsorbed. Each fragment is alone in its cell on a clean face, where a film that grows is crowded and rough. Energies are electronic, with no zero-point energy unless they say so. The slab is Mo66, with its lowest 30 atoms held, in a cell of 1.11 nm² by 25 Å, with a dipole correction. Its k-mesh is 2×2 shifted for structures and 3×3 for energies, which are extrapolated from a Gaussian smearing of 0.2 eV. Each energy had a search for lower electronic states. rev-vdW-DF2's also tested for a magnet, and the other methods have spin only where it found one. Wavenumbers are with the slab held still, so by the reduced mass the stretch of a bond to one of its atoms is too low, by up to about half where that atom is much the lighter. Reactants and products are each at their lowest found, and apart, from runs that aren't among those timed here. Atoms count as bonded within 1.22 times the sum of their covalent radii plus 0.1 Å, and hollows of different stacking aren't told apart.", "search": "The learned potential PET-MAD began 18 scans and 40 guesses with the bonds half made, and refined the lowest, which it also tried at 24 other places. Another learned potential climbed from 32 copies of the lowest tops. DFT tried 2 of the lowest paths, and a lower one may exist. Moves between sites and conformers are taken to be faster than the step. One calculator jumped between all these structures, which is the likely cause of any warning on its trajectory's energy.", "known_errors": ["Against 15 barriers of small molecules on Ru, Rh, Ir and NiAl, derived from measurements (three are those of functionals that match molecular beams, one of them RPBE), the mean absolute error was 0.41 eV (46% of the mean size) in rev-vdW-DF2, 0.50 (55%) in r²SCAN+rVV10, 0.35 (39%) in optB88-vdW and 0.16 (18%) in RPBE. On average rev-vdW-DF2 put the 7 from the gas 0.56 eV (77%) too low, the 5 splittings on the surface 0.29 eV (31%) too low and the 3 recombinations 0.28 eV (22%) too high. In rev-vdW-DF2, 29 differences between them of over 0.2 eV (0.87 on average) were 58% off, and 86% had the right sign. So rev-vdW-DF2 missed our pass mark (0.2 eV and 25%, with differences under 50% off and 85% right in sign). RPBE met it. Trends between faces are barely tested. No measured case had a halogen, a precursor or a large ligand, or was on Mo or a silicide.", "A random 162 steps were searched again on PET-MAD alone, about three times as hard and from another seed. In rev-vdW-DF2 its top was over 0.1 eV lower (about 14% of a typical barrier) in 24, and that much higher in 11. Only 10 of the lower ones were converged saddles that lead to the products, and those were at most 0.5 eV lower.", "As a test of the program alone, VASP made r²SCAN+rVV10 single points on the same structures for 1099 steps of smaller fragments without spin. Its barriers differed from our DFT code's by a mean 0.004 eV (0.6% of their mean size), and by at most 0.03."], "outcome": "The top is a saddle that was converged on DFT's forces, with a negative curvature along its mode. DFT relaxations from its two sides gave the structures before and after it. Those could stop at 0.05 eV/Å, so either may be a shelf and no true minimum.", "top_above_the_reactants_eV": {"rev-vdW-DF2": 0.5, "r²SCAN+rVV10": 0.5, "optB88-vdW": 0.63, "RPBE": 0.72, "range": "0.22 eV, 37% of their mean size (0.13 eV without RPBE)"}, "reaction_energy_eV": {"rev-vdW-DF2": -0.68, "r²SCAN+rVV10": -0.83, "optB88-vdW": -0.6, "RPBE": -0.54, "range": "0.29 eV, 44% of their mean size (0.23 eV without RPBE)", "signs": "agree"}, "rates": {"about": "By transition-state theory, at kT/h over the highest in free energy of the top and the two sides, with no tunnelling, diffusion or count of equivalent paths. Where two fragments meet, a constant is per site, and is to be multiplied by both coverages. The adsorbate's atoms vibrate harmonically on a rigid slab, with imaginary modes and those under 50 cm⁻¹ raised to that, which understates the entropy of what is loosely bound.", "°C": [200, 300, 400], "forward": {"rev-vdW-DF2_zero_point_change_to_the_top_eV": -0.09, "rev-vdW-DF2_prefactor_over_the_top_at_300_°C_per_s": "8.1e+12", "log10_rate_constant_per_s": {"rev-vdW-DF2": [8.4, 9.3, 9.9], "r²SCAN+rVV10": [8.5, 9.3, 9.9], "optB88-vdW": [7.0, 8.1, 8.9], "RPBE": [6.1, 7.3, 8.2], "range": [2.4, 2.0, 1.7], "range_without_RPBE": [1.5, 1.2, 1.0]}}, "backward": {"rev-vdW-DF2_zero_point_change_to_the_top_eV": -0.01, "rev-vdW-DF2_prefactor_over_the_top_at_300_°C_per_s": "5.0e+12", "log10_rate_constant_per_s": {"rev-vdW-DF2": [0.1, 2.3, 3.9], "r²SCAN+rVV10": [-1.4, 1.1, 2.8], "optB88-vdW": [-0.4, 1.9, 3.5], "RPBE": [-0.6, 1.7, 3.3], "range": [1.5, 1.2, 1.1], "range_without_RPBE": [1.5, 1.2, 1.1]}}}, "in_rev-vdW-DF2": {"apart": {"CCHCCHO*": "C to 4 Mo; C to 1 Mo (×2); C to 3 Mo; O to 2 Mo", "CHC*": "C to 4 Mo; C to 3 Mo", "CCHO*": "C to 4 Mo; C to 3 Mo; O to 2 Mo"}, "along_the_path": {"before": {"eV_against_the_top_on_the_structures_mesh": -0.14, "parting_C2–C4_Å": 1.53, "bonded": "C to 4 Mo (×2); C to 3 Mo (×2); O to 2 Mo"}, "top": {"eV_against_the_top_on_the_structures_mesh": 0.0, "parting_C2–C4_Å": 1.81, "bonded": "C to 4 Mo (×2); C to 3 Mo (×2); O to 2 Mo"}, "after": {"eV_against_the_top_on_the_structures_mesh": -0.8, "parting_C2–C4_Å": 2.84, "bonded": "C to 4 Mo (×2); C to 3 Mo; C to 2 Mo; O to 2 Mo"}}, "at_the_top": {"bonds_to_the_slab_Å": {"C1–Mo(s)": [2.15, 2.17, 2.21, 2.24], "C2–Mo(s)": [2.33, 2.36, 2.41], "C4–Mo(s)": [2.15, 2.26, 2.31, 2.59], "C5–Mo(s)": [2.37, 2.54, 2.69], "O7–Mo(s)": [2.08, 2.15]}, "own_bonds_Å": {"C1–C2": 1.46, "C2–H3": 1.1, "C2–C4": 1.81, "C4–C5": 1.46, "C5–H6": 1.1, "C5–O7": 1.42}, "bader_charge_e": -2.67, "bader_charges_e": {"C1": -0.9, "C2": -0.4, "H3": 0.08, "C4": -0.67, "C5": 0.22, "H6": 0.05, "O7": -1.05}, "work_function_eV": {"clean": 4.45, "with_it": 4.43}, "d_band_centre_of_the_bonded_atoms_when_clean_eV": -0.2, "largest_move_of_a_slab_atom_Å": 0.16, "wavenumbers_cm-1": "335i 222 259 298 337 381 388 433 434 469 487 636 747 802 929 1010 1067 1118 1250 2953 2984", "structure_Å": "C1 0.00 0.00 0.13; C2 -1.21 0.34 0.87; H3 -1.12 0.58 1.95; C4 -1.85 1.94 0.30; C5 -3.06 2.37 0.99; H6 -3.04 3.27 1.62; O7 -3.91 1.36 1.53; Mo(s) -1.30 0.71 -1.51; Mo(s) 0.77 -1.20 -1.47; Mo(s) 1.60 1.24 -0.65; Mo(s) -1.29 -1.82 0.02; Mo(s) -3.38 -0.13 0.07; Mo(s) -3.32 2.58 -1.36; Mo(s) -0.41 3.20 -0.69; Mo(s) -5.38 1.83 0.13"}}, "run_times": ["a search for a fragment's poses with the learned potential PET-MAD (73 atoms): 1,003 s on 16 vCPUs (Intel Xeon).", "a search for a step's saddles with the learned potential PET-MAD (73 atoms): 535 s on 16 vCPUs (Intel Xeon).", "rev-vdW-DF2 search for a saddle and its ends in our DFT code, with the learned potential PET-MAD choosing the steps (73 atoms): 1,560 s on 16 vCPUs (Intel Xeon).", "rev-vdW-DF2 relaxation of a slab in our DFT code (66 atoms): 29 s on 16 vCPUs (AMD EPYC).", "rev-vdW-DF2 single point on a slab in our DFT code, with a search for lower electronic states, 3 runs (66 to 73 atoms): 16 to 592 s each on 16 vCPUs (AMD EPYC, Intel Xeon).", "r²SCAN+rVV10 single point on a slab in our DFT code, with a search for lower electronic states, 2 runs (66 to 73 atoms): 117 to 176 s each on 16 vCPUs (AMD EPYC).", "optB88-vdW single point on a slab in our DFT code, with a search for lower electronic states, 2 runs (66 to 73 atoms): 36 to 240 s each on 16 vCPUs (AMD EPYC, Intel Xeon).", "RPBE single point on a slab in our DFT code, with a search for lower electronic states, 2 runs (66 to 73 atoms): 34 to 51 s each on 16 vCPUs (AMD EPYC).", "searches for saddles and their ends with a learned potential, and not DFT (73 atoms): 16 s on one shared H100.", "rev-vdW-DF2 force constants of an adsorbate by finite differences in our DFT code, 2 runs (73 atoms): 438 to 881 s each on 16 vCPUs (AMD EPYC, Intel Xeon)."]}